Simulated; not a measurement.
{"formula": "Sr4SbSe2", "space_group": "Cmcm", "property": "Mössbauer parameters", "of": {"nucleus": "121Sb"}, "method": {"name": "r²SCAN+rVV10", "program": "dft", "known_error": "In our tests its isomer shifts missed 16 measured ones by 0.5 mm/s on average, and its quadrupole couplings missed 83 measured ones of various elements, three of them Sb's, by 10% in the median."}, "notes": ["The parameters are for atoms at rest. Velocities are for the γ ray of 37.13 keV. The coupling is eQVzz, for the ground level's tabulated quadrupole moment Q of −543 mb (Stone, IAEA, INDC(NDS)-0833, 2021).", "The hyperfine field rests on the calculated magnetic order, leaves out its orbital and dipolar parts, and isn't given as a value. At Sb in Pd₂MnSb it was 15% too large (Phys. Rev. C 13, OSTI 7362589).", "The isomer shift is against InSb, from the density at the nucleus by a straight line that is fitted to the measured shifts of 16 sites. In our tests that line put InSb itself at +0.47 mm/s, and not at zero. How well it ranks similar crystals hasn't been tested.", "Spin–orbit coupling is left out, which can move the gradients at and beside Sb. In our tests it moved some heavy elements' by next to nothing, and Bi's in Bi₂Se₃ by over half.", "The gradients are those of the magnetic state, whose order, uneven filling of the orbitals or slight distortion can give a site a gradient or an asymmetry that the structure's symmetry forbids.", "The remaining notes are on the crystal's structure and ground state.", "r²SCAN+rVV10 can give a metal moments that are too large, or that the real one lacks, and can choose the wrong order."], "caution": "The crystal's structure or ground state is in some doubt; see the notes after the results.", "structure": {"cell": {"a": 4.529, "b": 14.444, "c": 14.838}, "sites": [["Sr", "4a", 0, 0, 0], ["Sr", "4c", 0, 0.4448, 0.25], ["Sr", "8f", 0, 0.2706, 0.625], ["Sb", "4c", 0, 0.1118, 0.25], ["Se", "8f", 0, 0.3661, 0.0566]], "relaxed_in": "r²SCAN+rVV10", "starting_structure": "a calculated one from the Alexandria database"}, "values": {"sites": {"Sb": {"isomer_shift_mm_per_s": 1.3, "quadrupole_coupling_mm_per_s": 6.13, "Vzz_1e21_V_per_m2": -14.0, "asymmetry": 0.78, "Vzz_axis": "along a", "contact_hyperfine_field_T": null}}}, "ground_state": {"method": "r²SCAN+rVV10", "program": "dft", "energy_above_hull_meV_per_atom": 71, "magnetic_order": "ferromagnetic", "kind_of_order_is_decided_in_this_method": false}, "notes_on_the_results": {"notes": ["At Sb the calculation gives a contact hyperfine field of +9.6 T, counted as positive along the crystal's net spin moment.", "By Löwdin's projections, Sb's valence shell holds 1.49 s and 4.05 p electrons, of which the p orbital along the axis of Vzz holds 1.40 electrons, and the two across it 1.33 each on average. These counts move charge from anions to cations, so they compare only between sites with like neighbours, and to about 0.03 electron. In our tests an imbalance of under 0.2 electron followed the gradient poorly. In a few test crystals an s electron was worth about −19 mm/s of shift, and a p electron +1.", "The remaining notes are on the crystal's structure and ground state.", "The magnetic order is undecided, since a rougher run with opposed spins, which are slight within the atomic spheres, ended near or below parallel spins and wasn't followed up.", "The ground state's bands, in r²SCAN+rVV10, touch or overlap only slightly, and that functional can close a real gap."]}, "run_times": {"this_property": ["r²SCAN+rVV10 single point with electric field gradients, 2 runs (14 atoms, spin-polarised): 78 s (192 k-points) and 2.9 min (450 k-points) on 16 vCPUs (Intel Xeon).", "r²SCAN+rVV10 single point (14 atoms, 192 k-points, spin-polarised): 1.8 min on 16 vCPUs (Intel Xeon).", "Together these used 95 vCPU-minutes."]}}